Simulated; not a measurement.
{"formula": "Ca2SnO2S2", "space_group": "C2/m", "property": "Seebeck coefficient against doping and temperature", "of": {"carriers": "electrons"}, "method": {"name": "Boltzmann equation at a constant relaxation time, on r²SCAN's bands with spin–orbit coupling", "program": "The DFT code and BoltzTraP2 26.3.1", "known_error": "In our only tests with gaps over 1 eV in r²SCAN, on three oxides and TiCoSb, whose gaps reach 2.2 eV, it fell short of all 14 measured coefficients, typically by a third."}, "notes": ["BoltzTraP2 interpolated the bands from 404 k-points that symmetry leaves distinct, and misses further points near the edges by about 1 meV.", "Each mass is that of one parabolic band with as many electrons and the same conductivity or Seebeck coefficient.", "The values without an axis are for grains of all orientations side by side. In so low a symmetry the axes are the conductivity's principal ones, which are found anew at each doping and temperature.", "While one sign of carrier conducts, the coefficient depends on how the relaxation time changes with energy, and not on its length. The second set of values has scattering in proportion to the density of states, which in doped crystals missed measurements by more, nearly always falling short, and sometimes had the wrong sign.", "The highest power factor is sought among the dopings of 10¹⁷ to 10²¹ per cm³ that give the coefficient the carriers' own sign, and leave the Fermi level within 0.5 eV of the gap.", "Doping only moves the Fermi level in the static crystal's bands, which is crude at 10²¹ per cm³. Phonon drag and polarons are left out, and whether the crystal can be so doped or so heated isn't calculated.", "The remaining notes are on the crystal's structure and ground state.", "The gap in r²SCAN is typically 20 to 30% too narrow, by our tests."], "structure": {"cell": {"a": 11.977, "b": 3.708, "c": 6.76, "beta": 122.36}, "sites": [["Ca", "4i", 0.1956, 0, 0.7405], ["Sn", "2a", 0, 0, 0], ["O", "4i", 0.1849, 0, 0.0724], ["S", "4i", 0.436, 0, 0.6849]], "relaxed_in": "r²SCAN", "starting_structure": "a calculated one from the Alexandria database"}, "values": {"net_doping_per_cm3": [1e+18, 1e+19, 1e+20, 1e+21], "seebeck_coefficient_microvolt_per_K": {"300 K": [-634, -436, -243, -74], "600 K": [-708, -510, -312, -122], "900 K": [-745, -547, -349, -154]}, "seebeck_coefficient_with_scattering_by_density_of_states_microvolt_per_K": {"300 K": [-589, -392, -204, -67], "600 K": [-683, -485, -290, -112], "900 K": [-730, -532, -335, -148]}, "seebeck_coefficient_by_axis_microvolt_per_K": {"best conducting": {"300 K": [-640, -442, -248, -79], "600 K": [-717, -518, -321, -132], "900 K": [-757, -558, -360, -166]}, "second": {"300 K": [-642, -444, -250, -70], "600 K": [-701, -503, -304, -101], "900 K": [-723, -524, -325, -119]}, "third": {"300 K": [-590, -391, -195, -33], "600 K": [-656, -458, -261, -82], "900 K": [-700, -502, -304, -120]}}, "conductivity_over_relaxation_time_1e18_per_ohm_m_s": {"300 K": [0.018, 0.18, 1.8, 17], "600 K": [0.017, 0.17, 1.7, 16], "900 K": [0.016, 0.16, 1.6, 15]}, "conductivity_over_relaxation_time_by_axis_1e18_per_ohm_m_s": {"best conducting": {"300 K": [0.035, 0.35, 3.5, 34], "600 K": [0.035, 0.35, 3.5, 34], "900 K": [0.034, 0.34, 3.4, 34]}, "second": {"300 K": [0.013, 0.13, 1.3, 13], "600 K": [0.012, 0.12, 1.2, 11], "900 K": [0.011, 0.11, 1.1, 9.2]}, "third": {"300 K": [0.0068, 0.068, 0.62, 2.9], "600 K": [0.0042, 0.042, 0.4, 2.6], "900 K": [0.0032, 0.032, 0.31, 2.3]}}, "fermi_level_above_the_conduction_band_bottom_eV": {"300 K": [-0.13, -0.07, 0.0, 0.11], "600 K": [-0.31, -0.19, -0.06, 0.1], "900 K": [-0.5, -0.33, -0.14, 0.08]}, "conductivity_mass_in_electron_masses": {"300 K": [1.5, 1.5, 1.6, 1.7], "600 K": [1.7, 1.7, 1.7, 1.8], "900 K": [1.8, 1.8, 1.8, 1.9]}, "seebeck_mass_in_electron_masses": {"300 K": [3.0, 3.0, 3.0, 2.6], "600 K": [2.6, 2.6, 2.6, 2.3], "900 K": [2.3, 2.3, 2.3, 2.1]}, "highest_power_factor_over_relaxation_time_1e10_W_per_m_K2_s": {"300 K": 13, "600 K": 26, "900 K": 36}, "doping_at_that_power_factor_per_cm3": {"300 K": 3e+20, "600 K": 6e+20, "900 K": 8e+20}, "seebeck_coefficient_at_that_power_factor_microvolt_per_K": {"300 K": -153, "600 K": -168, "900 K": -173}, "gap_of_these_bands_eV": 2.76}, "ground_state": {"method": "r²SCAN", "program": "dft", "energy_above_hull_meV_per_atom": 64, "magnetic_order": "none"}, "notes_on_the_results": {"notes": ["The bands have a gap of 2.76 eV, against a gap of 2.76 eV without spin–orbit coupling.", "Within 0.3 eV of their bottom, the conduction bands have minima at the zone-boundary point k = (0.5, 0.5, 0) (2 valleys) and at Γ (one valley, 0.29 eV higher). Here k is in the reciprocal axes of the conventional cell. Valleys with a barrier of under 15 meV between them count as one."]}, "run_times": {"this_property": ["r²SCAN+SOC single point with band energies, 3 runs (7 atoms, 72 k-points): from 12 s (bands at 58 k-points) to 33 s (bands at 282 k-points) on 16 vCPUs (Intel Xeon), summing to 63 s.", "BoltzTraP2, band interpolation and Boltzmann transport (7 atoms, 6 bands, 404 irreducible k-points): 8 s on 4 vCPUs (AMD EPYC).", "BoltzTraP2, band interpolation and search for valleys (7 atoms, 6 bands, 404 irreducible k-points): 6 s on 4 vCPUs (AMD EPYC).", "Together these used 18 vCPU-minutes."]}}